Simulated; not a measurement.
{"formula": "Y2Mg3Cu2", "space_group": "C2/m", "property": "orbital make-up of the electronic states", "method": {"name": "r²SCAN, with Löwdin's projections of the states", "program": "our DFT code", "known_error": "In our tests on 61 crystals, our DFT code and VASP agreed within 0.05 eV on a centre and 1 point on a share nine times in ten, but another choice of orbitals often changes a share by 10 to 60% of itself, and typically moves a centre by 0.1 eV, or by 0.3 for an early metal's d and 0.7 for a metal's p."}, "notes": ["Our DFT code projects the states on free atoms' orbitals, made orthogonal by Löwdin's method, and our own script averages over energy, so counts and shares are approximate.", "A shell's centre is the mean energy of the middle 80% of its filled states, over all its element's atoms, and its marks are the means around their 10% and 90% points. Its count includes its share of the bonds, so a formally empty shell has one too.", "Energies are from the Fermi level, and states are counted down to −12 eV, or −17 for Y 4d. A shell may have gaps between its marks, so its centre is a mean and needn't be a level. Weight in a distant band can pull a mark far out, and the centre too.", "Densities of states are of both spins, and are converged to about 5%, except beside narrow peaks and in dips. Those at the Fermi level are averaged over about 0.1 eV, so beside a steep edge they take in its tail.", "The d shell of Y is wide enough to take in part of the neighbours' states, so its weight in the filled states and at the Fermi level can be too high."], "caution": "Some of these results are doubtful; see the notes after them.", "values": {"filled_shells": {"Y 4d": {"electrons_per_atom": 2.4, "centre_eV": -1.73, "lower_mark_eV": -4.1, "upper_mark_eV": -0.2}, "Cu 3d": {"electrons_per_atom": 9.7, "centre_eV": -3.36, "lower_mark_eV": -3.8, "upper_mark_eV": -2.8}}, "states_at_the_fermi_level_per_eV_per_atom": 0.65, "mean_states_per_eV_per_atom_in_ranges_from_the_fermi_level": {"−1.5 to 0 eV": 0.53, "−0.3 to 0 eV": 0.63, "0 to 0.3 eV": 0.65, "0 to 1.5 eV": 0.7}, "shares_at_the_fermi_level_percent": {"Y 4d": 53, "Cu 3d": 3, "the rest": 44}, "states_at_the_fermi_level_per_eV_per_atom_of_its_element": {"Y 4d": 1.2, "Cu 3d": 0.079}}, "structure": {"cell": {"a": 10.234, "b": 4.083, "c": 7.367, "beta": 96.68}, "sites": [["Y", "4i", 0.3717, 0, 0.6401], ["Mg", "2a", 0, 0, 0], ["Mg", "4i", 0.3176, 0, 0.1422], ["Cu", "4i", 0.0804, 0, 0.6407]], "relaxed_in": "r²SCAN", "starting_structure": "a calculated one from the Alexandria database"}, "ground_state": {"method": "r²SCAN", "program": "our DFT code", "energy_above_hull_meV_per_atom": 21, "magnetic_order": "none"}, "notes_on_the_results": {"notes": ["Within 1.5 eV of the Fermi level the density of states, per eV and atom and averaged over about 0.1 eV, is highest (1.09) at +0.75 eV. It stays above half of that from −0.72 to +1.13 eV. Within 1.5 eV of the Fermi level it is lowest (0.36) at +1.40 eV.", "The rest of the states lies in shells that aren't named, such as most elements' outer s, or in no orbital, as between the atoms. At the Fermi level it is so large that the named shells are a poor description. Most metals' empty p shells aren't projected on, so their neighbours' counts and shares take in part of that weight."]}, "run_times": {"this_property": ["Our DFT code, r²SCAN single point with density of states (7 atoms, 405 k-points, 2,601-point k-mesh for the density of states): 26 s on 16 vCPUs (AMD EPYC)."]}}